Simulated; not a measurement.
{"formula": "C14H13ClO4", "space_group": "P-1", "property": "effective masses", "method": {"name": "r²SCAN+rVV10 without spin–orbit coupling or phonons, as the bare bands' conductivity masses, averaged over each edge's carriers at 300 K", "program": "The DFT code and BoltzTraP2 26.3.1"}, "notes": ["A carrier's mass is the harmonic mean over directions.", "The distance to the next band is the least at one k-point, among the states within 0.1 eV of the edge.", "A density-of-states mass gives the effective density of states at 300 K, and can lie under the conductivity mass where a band isn't parabolic.", "Values are capped at 50 mₑ. A heavier mass is only rough, and the interpolation's noise can make it far too light.", "Coordinates of k are in the reciprocal axes of the conventional cell.", "The remaining notes are on the crystal's structure and ground state.", "In a crystal of molecules, the gap in r²SCAN+rVV10 was typically 35 to 45% narrower than by G₀W₀ in our tests."], "values": {"electron_mass_mₑ": 24, "electron_masses_by_direction_mₑ": {"at 14° from b": 11, "at 8° from [10−1]": 43, "at 25° from [1−11]": "over 50"}, "electron_density_of_states_mass_mₑ": 10, "effective_density_of_conduction_states_at_300_K_per_cm3": 8.4e+20, "conduction_bottom_at": "zone-boundary point k = (0.5, 0.5, 0.5)", "distance_to_the_next_conduction_band_eV": 0.09, "hole_mass_mₑ": 9.7, "hole_masses_by_direction_mₑ": {"at 18° from b": 4.6, "at 6° from [1−11]": 16, "at 18° from the normal to the bc plane": 32}, "hole_density_of_states_mass_mₑ": 6.2, "effective_density_of_valence_states_at_300_K_per_cm3": 3.8e+20, "valence_top_at": "zone-boundary point k = (0, 0, 0.5)", "distance_to_the_next_valence_band_eV": 0.1}, "structure": {"cell": {"a": 6.793, "b": 7.276, "c": 12.927, "alpha": 80.6, "beta": 76.17, "gamma": 84.78}, "sites": [["C", "2i", 0.0427, 0.0302, 0.12], ["C", "2i", 0.0528, 0.8434, 0.3862], ["C", "2i", 0.0888, 0.329, 0.1678], ["C", "2i", 0.1146, 0.6682, 0.7764], ["C", "2i", 0.1605, 0.9616, 0.8265], ["C", "2i", 0.1656, 0.1741, 0.1165], ["C", "2i", 0.2152, 0.4932, 0.146], ["C", "2i", 0.2397, 0.811, 0.7733], ["C", "2i", 0.2465, 0.5801, 0.0309], ["C", "2i", 0.2518, 0.4591, 0.3345], ["C", "2i", 0.264, 0.7603, 0.3872], ["C", "2i", 0.2832, 0.5595, 0.2228], ["C", "2i", 0.3553, 0.825, 0.4692], ["C", "2i", 0.4005, 0.729, 0.1995], ["H", "2i", -0.0055, 0.7943, 0.3247], ["H", "2i", 0.0475, 0.1967, 0.5352], ["H", "2i", 0.0582, 0.9949, 0.3686], ["H", "2i", 0.1056, 0.9134, 0.0782], ["H", "2i", 0.0976, 0.6217, 0.0129], ["H", "2i", 0.259, 0.0701, 0.8271], ["H", "2i", 0.2565, 0.7924, 0.5488], ["H", "2i", 0.3224, 0.1676, 0.0723], ["H", "2i", 0.312, 0.4731, 0.9798], ["H", "2i", 0.3416, 0.6984, 0.0097], ["H", "2i", 0.3674, 0.9756, 0.4498], ["H", "2i", 0.3981, 0.8022, 0.7313], ["H", "2i", 0.5049, 0.7559, 0.469], ["O", "2i", 0.2295, 0.2931, 0.359], ["O", "2i", 0.2639, 0.5595, 0.4112], ["O", "2i", 0.4006, 0.814, 0.2844], ["O", "2i", 0.4972, 0.2086, 0.8875], ["Cl", "2i", 0.2211, 0.4776, 0.713]], "relaxed_in": "r²SCAN+rVV10", "starting_structure": "a measured one from the Crystallography Open Database"}, "ground_state": {"method": "r²SCAN+rVV10", "program": "dft", "energy_above_hull_meV_per_atom": 219, "magnetic_order": "none"}, "notes_on_the_results": {"notes": ["Electrons, whose edge lies at the zone-boundary point k = (0.5, 0.5, 0.5): 11.3 mₑ at 14° from b, 42.6 at 8° from [10−1] and 89 at 25° from [1−11], with a harmonic mean of 24.4. Their density-of-states mass, with all bands and valleys, is 10.4 mₑ. At the edge's own wavevector, the next band lies 0.17 eV higher. Among the states within 0.1 eV of the edge, that vertical distance falls to about 0.09 eV.", "The remaining notes are on the crystal's structure and ground state.", "Its volume ends 6% smaller than in the measured structure from which it began. The calculation leaves out thermal and zero-point expansion."], "on_the_method": {"known_error": "We have no test on crystals of molecules or on bands as narrow as its electrons' and holes', whose masses depend strongly on the functional, and whose real carriers often hop as small polarons."}}, "run_times": {"this_property": ["r²SCAN+rVV10 single point with band energies, 4 runs (64 atoms, 24 k-points): from 19 s (bands at 46 k-points) to 81 s (bands at 320 k-points) on 16 vCPUs, summing to 3.2 min.", "BoltzTraP2, band interpolation and Boltzmann transport (64 atoms, 6 bands, 264 irreducible k-points): 4 s on 4 vCPUs (AMD EPYC).", "Together these used 51 vCPU-minutes."]}}